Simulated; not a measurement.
{"formula": "Cu2O3", "space_group": "Fdd2", "property": "band gap under pressure", "method": {"name": "r²SCAN, from cells of slightly less and more volume with the shape and atoms relaxed, at 0 K", "program": "dft", "known_error": "In our tests of r²SCAN on nine mostly stiff crystals without moments, the gap's dE/d ln V was on average 1.0 eV from the measured one and its dE/dP 7 meV per GPa, though a soft crystal's error per GPa can be many times that."}, "caution": "Some of these results are doubtful; see the notes after them.", "structure": {"cell": {"a": 9.577, "b": 11.875, "c": 3.446}, "sites": [["Cu", "16b", 0.1165, 0.2031, 0], ["O", "8a", 0, 0, 0.0763], ["O", "16b", 0.018, 0.3318, 0.1223]], "relaxed_in": "r²SCAN", "starting_structure": "a calculated one from the Alexandria database"}, "values": {"gap_slope_with_pressure_meV_per_GPa": -5.4, "gap_slope_with_log_volume_eV": 0.54, "least_direct_gap_slope_with_log_volume_eV": 0.59, "hydrostatic_bulk_modulus_GPa": 100}, "ground_state": {"method": "r²SCAN", "program": "dft", "energy_above_hull_meV_per_atom": 73, "band_gap_eV": 0.42, "magnetic_order": "none"}, "notes_on_the_results": {"notes": ["With 2% less and more volume (steps of 0.02 in ln V), and the shape and atoms relaxed, the pressure changes by +2.14 and −1.88 GPa, which is a bulk modulus of 100 GPa. Each 1% of volume changes a by 0.11%, b by −0.13% and c by 1.03%.", "The r²SCAN gap changes by −12 meV when squeezed and by +9 meV when stretched, so dE/d ln V is 0.54 eV and dE/dP is −5.4 meV per GPa.", "The least direct gap changes by −12 meV when squeezed and by +12 meV when stretched, so its dE/d ln V is 0.59 eV and its dE/dP is −5.9 meV per GPa.", "A slope of under 1 eV in the volume is within the method's error, so even its sign is unsure.", "The remaining notes are on the crystal's structure and ground state.", "In r²SCAN, a gap as narrow as this crystal's is often half the real one, or less."]}, "run_times": {"this_property": ["r²SCAN relaxation in a fixed cell, 6 runs (10 atoms, 384 k-points): from 9 s to 16 s (both of those: 2 steps) on 16 vCPUs, summing to 73 s.", "r²SCAN single point with band energies, 3 runs (10 atoms, 324 k-points): from 18 s (bands at 48 k-points) to 20 s (bands at 66 k-points) on 4 vCPUs (AMD EPYC), summing to 57 s.", "Together these used 23 vCPU-minutes."]}}